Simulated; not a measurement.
{"material": "amorphous As₁₃Te₆₃Se₂₄", "nominal_atomic_percent": {"As": 13.0, "Se": 24.0, "Te": 63.0}, "how_its_cells_were_made": "A learned potential (a NEP) cooled 6 melts of about 100 atoms (starting temperature 1200 K) at 0.7 K/ps, under 0.3 GPa, and another, PET-MAD, annealed them. VASP, in r²SCAN+rVV10 without spin, then relaxed each glass's atoms and volume at 0 K. The melts were cooled under a load, which was chosen to bring six trial glasses near their measured densities. So fast a quench leaves more disorder than a real glass has, and the composition may really crystallise or unmix.", "cell": "Number 2 of 6. One cell's values scatter about the glass's.", "atoms_in_the_cell": {"As": 12, "Se": 24, "Te": 62}, "structure": {"method": "A learned potential's quench, last relaxed in r²SCAN+rVV10 by our DFT code.", "cubic_cell_side_angstrom": 14.847, "positions_angstrom": {"As": [[7.84, 9.52, 3.45], [12.54, 11.24, 0.0], [5.89, 12.86, 9.43], [3.39, 5.74, 12.76], [4.68, 0.68, 6.25], [3.34, 2.02, 11.04], [7.79, 2.85, 9.65], [13.5, 12.51, 7.64], [11.09, 8.87, 3.77], [5.26, 5.76, 9.69], [13.41, 12.05, 3.46], [5.7, 6.75, 2.87]], "Se": [[13.08, 14.81, 7.91], [4.22, 8.03, 4.27], [6.21, 11.28, 3.52], [10.34, 6.03, 1.67], [5.87, 0.14, 10.49], [9.84, 10.52, 2.47], [6.73, 8.54, 1.55], [8.85, 3.73, 13.73], [9.09, 1.07, 1.34], [7.84, 12.03, 10.87], [1.38, 3.53, 11.25], [4.43, 9.74, 8.93], [0.22, 9.73, 9.3], [11.53, 11.85, 9.59], [2.64, 0.54, 13.5], [9.81, 1.52, 10.01], [3.6, 14.04, 7.87], [4.8, 6.85, 7.55], [3.11, 6.51, 10.48], [8.44, 5.13, 9.05], [10.68, 12.73, 5.83], [4.09, 11.56, 10.44], [13.42, 0.88, 10.99], [13.35, 9.68, 3.8]], "Te": [[4.52, 12.16, 14.66], [8.91, 6.58, 11.19], [11.67, 8.14, 7.71], [3.49, 10.44, 6.65], [8.2, 2.51, 7.09], [1.78, 9.7, 13.31], [10.56, 10.97, 13.01], [13.88, 6.34, 9.29], [9.62, 12.86, 8.17], [9.77, 0.77, 12.43], [2.46, 0.69, 2.87], [2.34, 10.62, 2.54], [8.2, 5.89, 0.28], [8.63, 12.37, 0.03], [7.62, 6.19, 4.72], [10.7, 9.34, 9.97], [14.68, 0.47, 4.18], [0.35, 12.8, 5.27], [13.31, 5.61, 2.77], [13.08, 3.64, 6.38], [5.61, 3.21, 0.83], [4.83, 0.11, 0.0], [11.12, 14.8, 2.53], [10.95, 5.17, 5.41], [14.52, 5.41, 0.28], [11.38, 3.71, 13.76], [4.79, 4.22, 5.03], [0.35, 12.23, 1.47], [2.28, 2.92, 5.31], [6.26, 11.74, 6.04], [11.71, 0.31, 5.62], [7.47, 13.91, 12.56], [9.4, 8.43, 13.78], [11.92, 5.66, 11.83], [12.72, 13.87, 14.49], [6.23, 2.42, 3.59], [7.33, 14.12, 1.96], [3.45, 4.73, 1.54], [6.54, 8.3, 11.35], [13.91, 10.12, 12.84], [2.18, 12.74, 13.27], [7.08, 7.85, 6.85], [0.77, 12.29, 9.25], [1.25, 3.18, 0.8], [14.6, 2.31, 12.75], [4.33, 3.24, 8.8], [9.85, 3.34, 3.61], [1.61, 8.25, 1.24], [9.92, 9.64, 6.04], [4.07, 13.83, 4.31], [1.89, 6.98, 3.84], [12.37, 2.68, 2.46], [0.83, 9.11, 6.88], [11.78, 7.73, 0.27], [2.0, 4.46, 7.66], [13.92, 13.35, 11.93], [7.24, 14.75, 6.47], [12.31, 4.07, 9.42], [5.27, 3.94, 12.48], [14.5, 6.12, 6.47], [5.0, 7.75, 13.55], [1.84, 0.56, 9.13]]}}, "density": {"method": "The volume that VASP's r²SCAN+rVV10 gave after the learned potential's quench.", "known_error": "It was about 4% under the measured density in 32 chalcogenide glasses and films.", "g_per_cm3": 5.43}, "thermal_conductivity": {"method": "Calculated by the harmonic theory of Allen and Feldman, in r²SCAN+rVV10 without spin, by our plane-wave PAW DFT code. That relaxed the cell's atoms again at its volume, to 0.003 eV/Å, and found its force constants by perturbation theory, at 300 eV and Γ. They were interpolated to 4×4×4 wavevectors. The long-ranged forces of the Born charges are left out in this cell, where the filled and empty levels at that k-point, which may be a defect's, lie within 0.5 eV, and the levels there are smeared by 0.05 eV. A mode's diffusivity sums its couplings to the others by the heat flux, and we gave that sum's delta function a Gaussian's standard deviation of 0.28 meV, which is four spacings of the lower half of the modes. The modes have Bose–Einstein statistics, and the structure is frozen at every temperature. Anharmonicity, the long free paths of sound waves, any electrons' heat and a film's interfaces are left out.", "known_error": "It usually reads low, and it failed its check on changes. For about 35 chalcogenide glasses and films at room temperature, it gave a median of about 0.75 of the measured value, and 0.6 to 1.15 for eight in ten. Most bulk selenides read about 0.7, as did Ge₂Sb₂Te₅, the best-measured film, while one laboratory's films and two Te-rich glasses mostly read high. It followed the changes among bulk Ge–Ga–Se glasses, but among like tellurides it did worse than assuming none. Other temperatures are unchecked, and many such glasses soften or crystallise below 600 K.", "at_300_k_w_per_m_k": 0.135, "along_x_y_and_z_at_300_k_w_per_m_k": [0.132, 0.142, 0.132], "by_temperature_w_per_m_k": {"100 K": 0.128, "150 K": 0.132, "200 K": 0.134, "250 K": 0.135, "300 K": 0.135, "400 K": 0.136, "500 K": 0.136, "600 K": 0.136}}, "run_times": ["r²SCAN+rVV10 relaxation, perturbation theory and Allen–Feldman sums in our DFT code (98 atoms): 1,070 s on 16 vCPUs (AMD EPYC)."]}